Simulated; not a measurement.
{"formula": "SrZnF4", "space_group": "I4_1/a", "property": "Seebeck coefficient against doping and temperature", "of": {"carriers": "holes"}, "method": {"name": "Boltzmann equation at a constant relaxation time, on HSE06's bands with spin–orbit coupling, as our own script fitted them to its levels and r²SCAN's", "program": "The DFT code and BoltzTraP2 26.3.1"}, "notes": ["BoltzTraP2 interpolated the bands from 81 k-points that symmetry leaves distinct, and misses further points near the edges by about 1 meV.", "Each mass is that of one parabolic band with as many holes and the same conductivity or Seebeck coefficient.", "The values without an axis are for grains of all orientations side by side.", "While one sign of carrier conducts, the coefficient depends on how the relaxation time changes with energy, and not on its length. The second set of values has scattering in proportion to the density of states, which in doped crystals missed measurements by more, nearly always falling short, and sometimes had the wrong sign.", "Doping only moves the Fermi level in the static crystal's bands, which is crude at 10²¹ per cm³. Phonon drag and polarons are left out, and whether the crystal can be so doped or so heated isn't calculated.", "The remaining notes are on the crystal's structure and ground state.", "The gap of a halide in r²SCAN is typically 25 to 35% too narrow, by our tests."], "caution": "Some of these results are doubtful; see the notes after them.", "structure": {"origin_choice": 2, "cell": {"a": 5.445, "c": 11.635}, "sites": [["Sr", "4a", 0, 0.25, 0.125], ["Zn", "4b", 0, 0.25, 0.625], ["F", "16f", 0.1638, -0.0036, 0.7103]], "relaxed_in": "r²SCAN", "starting_structure": "a measured one from the Crystallography Open Database"}, "values": {"net_doping_per_cm3": [1e+18, 1e+19, 1e+20, 1e+21], "seebeck_coefficient_microvolt_per_K": {"300 K": [689, 491, 298, 135], "600 K": [810, 612, 415, 226], "900 K": [870, 672, 474, 279]}, "seebeck_coefficient_with_scattering_by_density_of_states_microvolt_per_K": {"300 K": [605, 408, 216, 53], "600 K": [726, 528, 331, 142], "900 K": [795, 597, 399, 205]}, "seebeck_coefficient_by_axis_microvolt_per_K": {"a": {"300 K": [716, 518, 325, 160], "600 K": [836, 638, 440, 250], "900 K": [890, 691, 493, 297]}, "c": {"300 K": [664, 466, 272, 102], "600 K": [770, 572, 375, 184], "900 K": [830, 632, 434, 239]}}, "conductivity_over_relaxation_time_1e18_per_ohm_m_s": {"300 K": [0.0056, 0.056, 0.54, 4.2], "600 K": [0.0028, 0.028, 0.27, 2.4], "900 K": [0.0018, 0.018, 0.18, 1.7]}, "conductivity_over_relaxation_time_by_axis_1e18_per_ohm_m_s": {"a": {"300 K": [0.004, 0.04, 0.4, 3.6], "600 K": [0.0025, 0.025, 0.25, 2.3], "900 K": [0.0018, 0.018, 0.18, 1.7]}, "c": {"300 K": [0.0086, 0.086, 0.82, 5.5], "600 K": [0.0033, 0.033, 0.32, 2.6], "900 K": [0.0017, 0.017, 0.17, 1.5]}}, "fermi_level_below_the_valence_band_top_eV": {"300 K": [-0.14, -0.08, -0.02, 0.06], "600 K": [-0.37, -0.25, -0.13, -0.01], "900 K": [-0.63, -0.45, -0.27, -0.09]}, "conductivity_mass_in_electron_masses": {"300 K": [5.1, 5.1, 5.2, 6.7], "600 K": [10, 10, 10, 12], "900 K": [16, 16, 16, 17]}, "seebeck_mass_in_electron_masses": {"300 K": [4.5, 4.6, 4.6, 5.3], "600 K": [5.8, 5.8, 5.8, 6.0], "900 K": [6.2, 6.2, 6.2, 6.2]}, "highest_power_factor_over_relaxation_time_1e10_W_per_m_K2_s": {"300 K": 7.8, "600 K": 12, "900 K": 13}, "doping_at_that_power_factor_per_cm3": {"300 K": 8e+20, "600 K": 1e+21, "900 K": 1e+21}, "seebeck_coefficient_at_that_power_factor_microvolt_per_K": {"300 K": 148, "600 K": 226, "900 K": 279}, "gap_of_these_bands_eV": 7.6}, "ground_state": {"method": "r²SCAN", "program": "dft", "energy_above_hull_meV_per_atom": 17, "magnetic_order": "none"}, "notes_on_the_results": {"notes": ["The holes are so heavy that they may hop rather than move in bands, which the calculation assumes.", "The bands are r²SCAN's, corrected by a fit to HSE06's own levels at 38 k-points. Near the edges the fit misses a point that is left out of it by about 7 meV, on average.", "The bands have a gap of 7.60 eV, against a gap of 5.91 eV in r²SCAN with spin–orbit coupling.", "Within 0.3 eV of their top, the valence bands have maxima at Γ (one valley), at Γ (one valley, 0.13 eV lower), at Γ (one valley, 0.18 eV lower) and at Γ (one valley, 0.20 eV lower).", "The highest power factor is sought among the dopings of 10¹⁷ to 10²¹ per cm³ that give the coefficient the carriers' own sign, and leave the Fermi level within 0.5 eV of the gap. At 600 and 900 K it is still rising at one of those limits."], "on_the_method": {"known_error": "In our only tests with gaps over 1 eV in r²SCAN, on three oxides and TiCoSb, whose gaps reach 2.2 eV, it fell short of all 14 measured coefficients, typically by a third."}}, "run_times": {"this_property": ["r²SCAN+SOC single point with band energies, 4 runs (12 atoms, 75 k-points): from 9 s (bands at 6 k-points) to 15 s (bands at 48 k-points) on 16 vCPUs (AMD EPYC), summing to 51 s.", "Gaussian-process model of a hybrid's correction to the bands, 3 runs: 2 to 3 s each on 4 vCPUs (AMD EPYC), summing to 7 s.", "HSE06+SOC single point with band energies, 2 runs (12 atoms, 3×3×3 k-mesh, light settings): 77 s (bands at 18 k-points) and 86 s (bands at 14 k-points) on 16 vCPUs (AMD EPYC).", "BoltzTraP2, band interpolation and Boltzmann transport (12 atoms, 17 bands, 81 irreducible k-points): 11 s on 4 vCPUs (AMD EPYC).", "BoltzTraP2, band interpolation and search for valleys (12 atoms, 17 bands, 81 irreducible k-points): 5 s on 4 vCPUs (AMD EPYC).", "Together these used 59 vCPU-minutes."]}}